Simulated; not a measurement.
{"formula": "C4H6O4Zn", "space_group": "P2_1/c", "property": "one free layer's structure and bands, and the energy to peel it off the crystal", "method": {"name": "r²SCAN+rVV10, with HSE06 for the gap that is marked so", "program": "dft", "known_error": "In our tests its exfoliation energies lay within the wide scatter of measurements for three crystals and 35% under the one measurement for a fourth, the gaps of 11 monolayers were on average a fifth narrower than tunnelling spectra give on a substrate (which itself narrows them), and the ionisation energies of three dichalcogenides were within 0.15 eV of the usual values on a substrate, so that with the narrow gaps their affinities came out 0.4 to 0.6 eV too large, while wide-gap BN's ionisation energy was 1.5 eV too small. Those tests were all without HSE06."}, "notes": ["X lies along the layer's a, and Y along its b.", "The layer is polar, so its ionisation energies and affinities are for its lower face and then its upper one, by the heights in its structure.", "The layer's values leave out spin–orbit coupling.", "The shortest contact between the crystal's layers is H–H.", "The layer was relaxed with about 14 Å of vacuum between its images, keeping its symmetry, and wasn't tested for distortions or unstable vibrations. Its cell is converged to about 0.3% by its stress, with any steps made between relaxations in fixed cells.", "The space group and the ground state are the bulk crystal's, as are the sizes of the errors in the later notes, though their warnings about the method hold for the layer too.", "The remaining notes are on the crystal's structure and ground state.", "The gap in r²SCAN+rVV10 is typically 20 to 30% too narrow, by our tests."], "caution": "Some of these results are doubtful; see the notes after them.", "values": {"exfoliation_energy_meV_per_Å2": 10.9, "exfoliation_energy_meV_per_atom": 15, "layer_band_gap_eV": 5.7, "layer_gap_is_direct": null, "layer_least_direct_gap_eV": 5.76, "layer_least_direct_gap_at": "a point 0.2 of the way from Γ to Y", "layer_band_gap_hse06_eV": 6.76, "layer_ionisation_energy_eV": [6.44, 6.49], "layer_electron_affinity_eV": [0.75, 0.79], "layer_step_in_vacuum_level_eV": 0.05, "layer_magnetic_order": "none", "layer_thickness_between_outermost_nuclei_Å": 6.36, "layer_strain_when_freed_percent": {"least": -0.6, "greatest": 1.0}, "layer_spacing_in_the_crystal_Å": 7.0, "shortest_contact_between_layers_Å": 2.29}, "structure": {"free_layer": {"layer_group_in_its_standard_setting": "pb11", "cell": {"a": 4.726, "b": 9.03, "gamma": 90.0}, "columns": ["element", "x", "y", "height_Å"], "atoms": [["Zn", 0.0494, 0.5411, -0.026], ["Zn", 0.9506, 0.0411, -0.026], ["H", 0.432, 0.2537, -3.181], ["H", 0.568, 0.7537, -3.181], ["H", 0.27, 0.6334, -3.018], ["H", 0.73, 0.1334, -3.018], ["H", 0.295, 0.7878, -1.975], ["H", 0.705, 0.2878, -1.975], ["H", 0.4828, 0.4094, 1.867], ["H", 0.5172, 0.9094, 1.867], ["H", 0.1806, 0.4417, 2.845], ["H", 0.8194, 0.9417, 2.845], ["H", 0.3958, 0.2832, 3.181], ["H", 0.6042, 0.7832, 3.181], ["C", 0.4203, 0.7033, -2.483], ["C", 0.5797, 0.2033, -2.483], ["C", 0.4242, 0.1129, -1.465], ["C", 0.5758, 0.6129, -1.465], ["C", 0.1366, 0.2674, 1.431], ["C", 0.8634, 0.7674, 1.431], ["C", 0.3107, 0.3545, 2.404], ["C", 0.6893, 0.8546, 2.404], ["O", 0.1624, 0.0909, -1.639], ["O", 0.8376, 0.5909, -1.639], ["O", 0.4497, 0.5611, -0.45], ["O", 0.5503, 0.0611, -0.45], ["O", 0.0303, 0.3296, 0.409], ["O", 0.9697, 0.8296, 0.409], ["O", 0.099, 0.1306, 1.627], ["O", 0.901, 0.6306, 1.627]], "relaxed_in": "r²SCAN+rVV10"}, "bulk_crystal": {"cell": {"a": 14.358, "b": 4.753, "c": 8.945, "beta": 102.69}, "sites": [["Zn", "4e", 0.2499, 0.1752, 0.319], ["H", "4e", 0.0141, 0.6638, 0.8467], ["H", "4e", 0.0608, 0.6618, 0.5207], ["H", "4e", 0.1068, 0.5016, 0.9837], ["H", "4e", 0.3797, 0.8066, 0.6548], ["H", "4e", 0.4271, -0.0541, 0.2943], ["H", "4e", 0.4842, 0.6191, 0.6378], ["C", "4e", 0.0794, 0.7015, 0.9338], ["C", "4e", 0.1501, 0.6509, 0.3606], ["C", "4e", 0.3525, 0.106, 0.0758], ["C", "4e", 0.4164, 0.6034, 0.6727], ["O", "4e", 0.1358, 0.1079, 0.829], ["O", "4e", 0.2218, 0.7232, 0.8317], ["O", "4e", 0.2799, 0.2055, 0.1167], ["O", "4e", 0.3688, 0.1743, 0.9472]], "relaxed_in": "r²SCAN+rVV10", "starting_structure": "a measured one from the Crystallography Open Database"}}, "ground_state": {"method": "r²SCAN+rVV10", "program": "dft", "energy_above_hull_meV_per_atom": 104, "magnetic_order": "none"}, "notes_on_the_results": {"notes": ["The layer changes its shape when it's freed, with atoms moving by up to 0.8 Å.", "The layer's gap comes out indirect, with its valence top at X and its conduction bottom at a point 0.7 of the way from Γ to Y, but by under 0.1 eV, too little for the method to settle.", "In HSE06, by the DFT code, at the same positions and without spin–orbit coupling or a dipole correction, the layer's gap is 6.76 eV, direct or nearly so. The crystal's gap in HSE06 is 6.92 eV."]}, "run_times": {"this_property": ["r²SCAN+rVV10 single point, 19 runs: from 7 s to 18 s (both of those: 60 atoms, 30 k-points) on 16 vCPUs, summing to 4.0 min.", "r²SCAN+rVV10 relaxation in a fixed cell, 8 runs: from 15 s (30 atoms, 15 k-points, cell with vacuum, 6 steps) to 64 s (60 atoms, 30 k-points, 10 steps) on 16 vCPUs (Intel Xeon), summing to 4.7 min.", "r²SCAN+rVV10 single point with band energies, 3 runs (30 atoms, 15 k-points, cell with vacuum): from 16 s (bands at 20 k-points) to 25 s (bands at 41 k-points) on 16 vCPUs (Intel Xeon), summing to 63 s.", "HSE06 single point with band energies (30 atoms, 8 k-points, bands at 2 k-points, cell with vacuum): 23 s on 32 vCPUs (Intel Xeon).", "HSE06 single point with band energies (60 atoms, 12 k-points, bands at 2 k-points): 43 s on 16 vCPUs (Intel Xeon).", "Together these used 3.0 vCPU-hours."]}}